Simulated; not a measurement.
{"formula": "IrVO5", "space_group": "C2/c", "property": "altermagnetism and spin splitting", "method": {"name": "r²SCAN", "program": "The DFT code and BoltzTraP2 26.3.1", "known_error": "Its classing of a given order agreed with a second analysis for all 137 antiferromagnets in our tests, and r²SCAN overstated the largest splitting by 40% in the one metal that we set against photoemission (Yang et al., arXiv:2405.12575)."}, "notes": ["These values belong to the calculated collinear order, which may well not be the real one, and another order would have others.", "A mean splitting is over a k-mesh with points where symmetry allows no splitting, which in our tests made it typically 5% too low, and can hide most of a small one.", "The remaining notes are on the crystal's structure and ground state.", "Without a U, r²SCAN can turn an insulating oxide or halide with moments into a metal.", "r²SCAN can give a metal moments that are too large, or that the real one lacks, and can choose the wrong order."], "caution": "The crystal's structure or ground state is in some doubt; see the notes after the results.", "values": {"is_altermagnet": true, "largest_spin_moment_within_a_sphere_μB": 0.29, "wave_type": "d", "mean_splitting_in_the_top_1_eV_of_filled_states_eV": 0.03, "mean_splitting_in_the_bottom_1_eV_of_empty_states_eV": 0.016, "largest_splitting_in_those_filled_states_eV": 0.243, "largest_spin_polarisation_of_a_current_percent": 25, "is_clearly_below_other_sorts_of_order": false, "best_other_order_less_best_altermagnet_meV_per_magnetic_atom": null}, "structure": {"cell": {"a": 7.637, "b": 7.628, "c": 7.215, "beta": 119.27}, "sites": [["Ir", "4a", 0, 0, 0], ["V", "4e", 0, 0.3844, 0.25], ["O", "4e", 0, 0.9535, 0.25], ["O", "8f", 0.0161, 0.2506, 0.4469], ["O", "8f", 0.2065, 0.4809, 0.844]], "relaxed_in": "r²SCAN", "starting_structure": "a calculated one from the Alexandria database"}, "ground_state": {"method": "r²SCAN", "program": "dft", "energy_above_hull_meV_per_atom": 64, "magnetic_order": "antiferromagnetic"}, "notes_on_the_results": {"notes": ["In the calculated order, spins are opposed in all of the Ir–Ir pairs at 3.61 Å. The real crystal's pattern can be another.", "It is an altermagnet, of d-wave type. No translation or inversion takes one spin's atoms to the other's, but a twofold rotation does. So the two spins' bands are split, with a sign that changes across two surfaces through Γ. Of the orders that were searched, the best that isn't an altermagnet came out no higher than it. That compares the best order of each sort on the structure and k-points of the search's rougher runs, and so leaves out what each gains by relaxing. Some planes of its magnetic atoms lie 5.0 Å apart, and with the spins reversed in every other period across those it would be no altermagnet. With no atom moved, that order came out no higher than it.", "The splittings leave out spin–orbit coupling, and are between each band and the same band of the other spin at its k-point. The largest splitting found in the top 1 eV of the filled states is 0.24 eV, between −0.81 and −0.57 eV from the Fermi level, at the zone-boundary point k = (0.5, 0.5, −0.5). Bands are paired in order of energy, which understates a splitting where they cross. By BoltzTraP2, at 300 K and with one relaxation time for both spins, a current is polarised by up to 25%, one way along [2 2 −3] and the other way along [2 −2 −3]. Here k is in the reciprocal axes of the conventional cell. Spin–orbit coupling can quench or turn the moments of Ir, so the real order is unsure.", "The remaining notes are on the crystal's structure and ground state.", "Spin–orbit coupling takes the ground state's density of states at the Fermi level from 0.11 to 0.15 per eV per atom.", "The moments vanish in a run with spin–orbit coupling, so the magnetic order that is given may exist only without it."]}, "run_times": {"this_property": ["BoltzTraP2, band interpolation and Boltzmann transport for one spin (14 atoms, 6 bands, 580 irreducible k-points): 4 s on 16 vCPUs (AMD EPYC).", "r²SCAN single point, 2 runs (spin-polarised): 19 s (14 atoms, 256 k-points) and 34 s (28 atoms, 128 k-points) on 16 vCPUs (AMD EPYC).", "Together these used 15 vCPU-minutes."]}}